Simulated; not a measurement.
{"material": "amorphous Si₈₇B₁₃ oxide", "family": "silicate glasses and oxynitrides", "design": {"base": "Si", "second": "B", "second_percent": 13, "third": null, "third_percent": 0, "fourth": null, "fourth_percent": 0, "nitrogen": 0}, "nominal_atomic_percent": {"B": 4.43, "O": 65.93, "Si": 29.64}, "method": "One cell of this glass, which learned potentials quenched from the melt and DFT then relaxed. One cell's values scatter about the glass's. Springs kept the hot anions from pairing. So fast a quench leaves more disorder than a real glass has, and the composition may really crystallise or unmix. VASP then calculated the cells in r²SCAN+rVV10 at one k-point, without spin. A cell counts as relaxed if no force is over 0.15 eV/Å. A learned potential proposes how the ions follow a strain or a field, and directions in which it slides are pinned. That can leave one cell's modulus a fifth too high. The moduli are Voigt's averages, an upper bound. Neighbours are counted within 1.32 times the cation's usual distance to its three nearest anions, and their means are over the cations. The mean bond length averages each kind of bond's median. The formation energy is from the elements' crystals and molecules, whose runs had their own cutoff and k-meshes, with no correction. The electrons' responses are plain r²SCAN's. The spectrum is of independent electrons on a finer mesh, with the empty bands raised by HSE06's shift. Tauc's line is fitted where α is 30,000 to 200,000 per cm, and no gap is given where it ends well below the cells' lowest transitions. The index is at 633 nm, from ε∞ in a finite field, with that spectrum's dispersion.", "check_against_measurements": {"summary": "Against measurements on dense films and bulk glasses of oxides and oxynitrides, this method's mean error, and its root-mean-square error in a change, were: density 1% low and 5% (45 cases); Young's modulus 18% low and 21% (29 cases); index 1% high and 3% (34 cases); dielectric constant κ 3% low and 37% (76 cases); Tauc gap 13% low and 23% (31 cases, and 1 with no value). Over amorphous materials of all sorts, they were 1% high and 2% for 50 bond lengths, and 1% high and 13% for 53 coordination numbers. No formation energy or thermal conductivity was compared.", "properties": {"density": {"bar": "met", "least_change_taken_as_resolved": "12%"}, "Young's modulus": {"bar": "missed, with an error in a change of 21% (23% among films), against a bar of 11% and 64% for predicting no change", "least_change_taken_as_resolved": "26%"}, "refractive index": {"bar": "missed, with an error in a change of 4.1% among films, against a bar of 3.5% and 19% for predicting no change", "least_change_taken_as_resolved": "7%"}, "dielectric constant κ": {"bar": "missed, with an error in a change of 37% (45% among films), against a bar of 15% and 90% for predicting no change", "least_change_taken_as_resolved": "57%"}, "Tauc gap": {"bar": "missed, with an error in a change of 23%, against a bar of 9% and 39% for predicting no change", "least_change_taken_as_resolved": "26%"}, "mean bond length": {"bar": "missed, with an error in a change of 2.7% among films, against a bar of 2% and 22% for predicting no change", "least_change_taken_as_resolved": "4%"}, "mean coordination number": {"bar": "missed, with an error in a change of 13% (15% among films), against a bar of 10% and 69% for predicting no change", "least_change_taken_as_resolved": "17%"}}}, "caution": "Some of these results are doubtful; see the notes after them.", "atoms_in_the_cell": {"B": 4, "O": 64, "Si": 29}, "density_g_per_cm3": 2.104, "youngs_modulus_gpa": 47.428, "mean_coordination": 3.879, "mean_bond_length_angstrom": 1.596, "formation_energy_ev_per_atom": -2.932, "static_dielectric_constant": 3.522, "refractive_index": 1.444, "tauc_gap_ev": 8.488, "bulk_modulus_gpa": 25.417, "shear_modulus_gpa": 19.945, "electronic_dielectric_constant": 2.064, "hse06_gap_between_levels_at_gamma_ev": 7.22, "failures": [], "structure_from_the_learned_potential": {"cubic_cell_side_angstrom": 11.448, "positions_angstrom": {"B": [[3.244, 1.67, 3.761], [0.523, 6.788, 9.535], [7.573, 7.826, 10.209], [2.678, 6.177, 9.914]], "O": [[11.239, 9.25, 4.624], [3.022, 1.025, 9.046], [1.746, 1.209, 1.122], [9.32, 3.286, 6.348], [11.132, 7.628, 8.855], [1.31, 3.108, 9.183], [3.407, 10.578, 1.464], [9.089, 10.415, 3.779], [1.758, 7.21, 9.922], [7.732, 10.145, 1.618], [3.407, 2.952, 10.8], [3.207, 8.287, 6.13], [0.048, 8.555, 2.063], [5.983, 0.375, 3.704], [10.224, 10.698, 1.309], [10.505, 8.716, 11.054], [3.879, 10.219, 7.928], [1.134, 6.73, 5.657], [2.064, 8.451, 3.794], [3.757, 1.108, 4.916], [4.362, 10.649, 10.46], [8.301, 6.394, 4.494], [3.249, 6.309, 4.206], [8.884, 8.615, 5.713], [5.479, 9.171, 0.894], [8.597, 8.201, 9.395], [10.182, 10.138, 8.767], [9.172, 3.537, 3.544], [5.476, 8.185, 7.32], [0.18, 5.476, 9.804], [6.782, 5.252, 2.548], [11.21, 4.509, 4.933], [6.133, 1.069, 6.239], [10.565, 1.854, 4.446], [7.89, 11.184, 7.79], [2.999, 5.542, 11.066], [5.763, 6.401, 4.696], [7.643, 7.943, 0.122], [7.673, 2.319, 8.096], [4.666, 4.377, 1.198], [8.893, 1.122, 2.326], [6.361, 2.648, 2.272], [4.013, 1.681, 2.622], [4.965, 10.225, 5.588], [1.982, 2.182, 3.599], [4.779, 4.143, 3.825], [6.491, 7.309, 9.572], [1.103, 10.233, 0.286], [10.093, 3.618, 8.815], [7.66, 6.769, 7.113], [3.958, 4.946, 6.218], [10.11, 6.372, 6.399], [1.229, 10.742, 2.874], [3.155, 5.85, 8.674], [3.856, 3.377, 8.268], [5.622, 0.678, 8.747], [5.629, 5.501, 8.036], [10.002, 10.862, 6.225], [10.044, 1.223, 8.01], [0.569, 4.79, 7.35], [6.962, 7.848, 2.705], [5.645, 0.395, 1.026], [11.213, 2.574, 2.025], [2.059, 3.803, 1.439]], "Si": [[4.154, 4.897, 7.818], [9.789, 9.781, 5.072], [9.932, 2.195, 2.944], [5.657, 4.097, 2.438], [1.388, 2.472, 2.08], [4.74, 10.564, 0.568], [8.721, 7.024, 5.934], [5.198, 0.323, 5.135], [9.522, 11.172, 7.718], [0.05, 5.628, 6.071], [0.767, 9.255, 3.352], [11.187, 9.518, 0.787], [0.165, 4.206, 8.801], [4.213, 11.365, 9.025], [1.892, 11.091, 1.417], [5.565, 1.245, 2.393], [2.414, 7.446, 4.991], [2.863, 2.613, 9.314], [3.273, 4.161, 0.42], [10.071, 3.357, 4.93], [6.819, 0.969, 7.712], [10.117, 8.703, 9.495], [9.261, 2.629, 7.832], [6.32, 6.969, 7.981], [8.96, 10.945, 2.269], [6.965, 6.485, 3.585], [4.379, 9.225, 6.741], [6.964, 8.743, 1.356], [4.46, 5.423, 4.764]]}}, "structure_relaxed_by_dft": {"cubic_cell_side_angstrom": 11.41, "positions_angstrom": {"B": [[3.234, 1.666, 3.746], [0.535, 6.793, 9.495], [7.545, 7.781, 10.184], [2.684, 6.194, 9.893]], "O": [[11.205, 9.209, 4.621], [2.985, 1.005, 9.035], [1.736, 1.221, 1.105], [9.267, 3.287, 6.329], [11.09, 7.609, 8.803], [1.282, 3.087, 9.172], [3.391, 10.548, 1.482], [9.061, 10.381, 3.765], [1.763, 7.23, 9.888], [7.695, 10.103, 1.61], [3.394, 2.963, 10.766], [3.219, 8.233, 6.099], [0.051, 8.525, 2.06], [5.972, 0.36, 3.679], [10.185, 10.658, 1.296], [10.475, 8.665, 11.013], [3.856, 10.173, 7.89], [1.156, 6.688, 5.603], [2.082, 8.449, 3.773], [3.745, 1.093, 4.898], [4.324, 10.578, 10.425], [8.302, 6.364, 4.485], [3.262, 6.287, 4.136], [8.852, 8.593, 5.714], [5.444, 9.113, 0.902], [8.554, 8.197, 9.366], [10.153, 10.123, 8.746], [9.12, 3.535, 3.532], [5.474, 8.144, 7.306], [0.208, 5.477, 9.775], [6.78, 5.228, 2.545], [11.181, 4.475, 4.908], [6.11, 1.073, 6.218], [10.511, 1.84, 4.425], [7.859, 11.159, 7.774], [3.004, 5.565, 11.048], [5.761, 6.356, 4.701], [7.615, 7.894, 0.136], [7.621, 2.332, 8.089], [4.665, 4.375, 1.198], [8.842, 1.121, 2.304], [6.361, 2.627, 2.242], [4.006, 1.684, 2.605], [4.974, 10.174, 5.564], [1.971, 2.183, 3.584], [4.783, 4.101, 3.82], [6.473, 7.239, 9.552], [1.102, 10.202, 0.275], [10.036, 3.648, 8.798], [7.655, 6.72, 7.102], [3.906, 4.942, 6.187], [10.103, 6.352, 6.379], [1.203, 10.728, 2.865], [3.151, 5.84, 8.654], [3.814, 3.354, 8.225], [5.582, 0.671, 8.729], [5.613, 5.449, 7.986], [9.97, 10.851, 6.203], [10.001, 1.249, 7.996], [0.583, 4.767, 7.326], [6.942, 7.821, 2.719], [5.626, 0.379, 1.001], [11.162, 2.58, 2.013], [2.047, 3.821, 1.437]], "Si": [[4.123, 4.874, 7.785], [9.758, 9.755, 5.064], [9.877, 2.194, 2.925], [5.657, 4.073, 2.429], [1.377, 2.485, 2.067], [4.711, 10.508, 0.569], [8.711, 6.998, 5.927], [5.187, 0.313, 5.114], [9.492, 11.157, 7.698], [0.072, 5.597, 6.041], [0.768, 9.233, 3.347], [11.153, 9.479, 0.777], [0.16, 4.202, 8.782], [4.176, 11.31, 9.0], [1.879, 11.067, 1.409], [5.551, 1.232, 2.367], [2.431, 7.413, 4.943], [2.836, 2.597, 9.291], [3.268, 4.176, 0.423], [10.022, 3.344, 4.914], [6.78, 0.975, 7.699], [10.079, 8.68, 9.455], [9.208, 2.65, 7.824], [6.306, 6.916, 7.957], [8.921, 10.906, 2.255], [6.96, 6.453, 3.589], [4.379, 9.177, 6.714], [6.933, 8.696, 1.361], [4.446, 5.39, 4.739]]}}, "notes_on_the_results": {"known_limit": "Over the 6 cells of amorphous Si₈₇B₁₃ oxide, 2 of the 26 B atoms have only two neighbours. The learned potential's fast quench often leaves such atoms, so boron's coordination here, and the properties that depend on it, needn't be a real glass's."}, "run_times": ["melt and quench on the learned potential PET-MAD-S 1.6 (with VASP's single points, to correct its pressure), 5 runs (97 to 102 atoms): 2,701 to 5,239 s each on 4 vCPUs (AMD EPYC, Intel Xeon).", "r²SCAN+rVV10 relaxation in VASP, 6 runs (97 to 102 atoms): 236 to 524 s each on 16 vCPUs (AMD EPYC, Intel Xeon).", "r²SCAN response to a field in VASP, 4 runs (97 to 102 atoms): 847 to 1,665 s each on 16 vCPUs (AMD EPYC, Intel Xeon).", "r²SCAN response to a field in VASP (again, by damped steps, as the Born charges had missed their sum rule), 4 runs (97 to 102 atoms): 1,022 to 1,862 s each on 16 vCPUs (AMD EPYC, Intel Xeon).", "r²SCAN+rVV10 force constants in VASP, 4 runs (97 to 102 atoms): 443 to 650 s each on 16 vCPUs (AMD EPYC).", "r²SCAN+rVV10 elastic constants in VASP, 6 runs (97 to 102 atoms): 584 to 1,221 s each on 16 vCPUs (AMD EPYC, Intel Xeon).", "HSE06 levels in VASP, 4 runs (97 to 102 atoms): 112 to 153 s each on 16 vCPUs (AMD EPYC, Intel Xeon).", "r²SCAN optical spectrum in VASP, 4 runs (97 to 102 atoms): 346 to 620 s each on 16 vCPUs (AMD EPYC, Intel Xeon).", "melt and quench on the learned potential PET-MAD-S 1.6 (97 atoms): 2,787 s on 4 vCPUs (Intel Xeon)."]}